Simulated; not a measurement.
{"material": "amorphous B₀.₆Hf₀.₄O₁.₇ on monolayer MoTe₂", "family": "amorphous insulators on monolayer channels", "design": {"channel": "MoTe2", "host": "B", "guest": "Hf", "share": 0.4, "nitrogen": 0}, "what": "one periodic stack of amorphous B₀.₆Hf₀.₄O₁.₇ and monolayer MoTe₂, with two interfaces", "formula": "Hf24Mo12B36H8O106Te24", "method": "A stack is periodic, with one perfect trigonal prismatic sheet of 12 formula units between the two faces of a film of the insulator. The film was melted and quenched alone by the learned potential PET-MAD, with every mass set to 25 u, and four hydrogens on each face, which extra anions balance (two H₂O in an oxide). Restraints kept it within 21 Å, the anions apart, and each hydrogen on an anion near its face. That potential, with D3's dispersion, laid the sheet on the film and set the stack's height. Then r²SCAN+rVV10 relaxed its atoms for up to about eight steps at Γ, and r²SCAN at one other k-point lined up the sheet and the film's middle by the potentials at their atoms. The insulator's edges are medians over 6 cells of the glass alone, which PET-MAD quenched and r²SCAN relaxed. They are from PBE0 with 1/ε∞ of exact exchange, in one snapshot of PET-MAD's zero-point and 300 K vibrations. The sheet is cut from the 2H crystal, as r²SCAN+rVV10 relaxes that. Its edges are the free sheet's in HSE06, each moved as spin–orbit coupling moves r²SCAN's. The code is our DFT code, but for the crystal, the spin–orbit shifts and the glass's ε∞, which are VASP's.", "check_against_measurements": {"summary": "This method failed its check, against 20 barriers for holes by photoemission on MoS₂ and WS₂ of one or more layers. A change of insulator was 1.31 eV off (root mean square), where 0.5 was allowed and predicting no change gives 1.28. The values were 1.0 eV off, and the worst, one each of TiO₂ and ZnO, 2.5 eV. Three changes of channel on silica were 0.95 eV off, against 0.57. Six conduction edges by internal photoemission were from 0.4 eV too low to 1.4 eV too high. These figures are from before hydrogen was tethered to the anions in the melt. The channel's gap, which the barrier for electrons subtracts, is unchecked, as are the density, the permittivity and the bonds.", "properties": {}}, "caveats": ["The barriers rest on the dipoles of the film's faces, which the potential and the assumed amount of hydrogen set, and the standard errors leave that out. The potential feels no long-range field, and nothing keeps a film unpolarised. So a stack's barriers are for the film's middle, between faces whose own can differ by 2 eV. An insulator that is grown on a sheet may meet it quite differently, and its screening of the sheet's gap isn't included.", "A stack has a gap if r²SCAN gives it over 0.3 eV at its one k-point. The others are averaged in, and the mean is unsound if they are the majority.", "By our own rule, a cell is partly crystallised if its cations' strongest Bragg peak is over half a perfect crystal's. Glassy ones have 0.15 to 0.4 of it, and some lie between.", "The hybrid's gaps of these glasses can miss those of real films by about 2 eV either way. Silica's is 9.9 eV against a measured 8.9 (Afanas'ev and Stesmans, 2000).", "The quick quench leaves defects in some films, such as molecules of water, or silicon with under four anions."], "this_stack": {"electron_barrier_ev": 2.488, "hole_barrier_ev": 4.026, "r2scan_gap_at_one_k_point_ev": 1.531}, "mean_of_all_stacks": {"electron_barrier_ev": 2.137, "hole_barrier_ev": 4.378, "percent_with_a_gap": 100.0}, "partly_crystallised": false, "strongest_bragg_peak_of_the_cations": 0.159, "closest_pair_across_without_hydrogen": {"atoms": "Te–O", "angstrom": 3.3}, "hydrogens_on_no_anion": 0, "oxygens_with_two_or_more_hydrogens": 1, "quench_ps": 15.3, "structure_from_learned_potential": {"lattice_angstrom": [[12.271, 0.0, 0.0], [-6.135, 10.627, 0.0], [0.0, 0.0, 26.406]], "sites_fractional": [["Mo", 0.1766, 0.6736, 0.0673], ["Te", 0.8425, 0.3382, 0.0012], ["Te", 0.8438, 0.3394, 0.1367], ["Mo", 0.3438, 0.0066, 0.0671], ["Te", 0.0096, 0.6716, 0.9997], ["Te", 0.0114, 0.6746, 0.136], ["Mo", 0.176, 0.1732, 0.0669], ["Te", 0.8425, 0.8385, 0.999], ["Te", 0.8444, 0.8406, 0.1349], ["Mo", 0.3433, 0.5063, 0.0674], ["Te", 0.0091, 0.1732, 0.9991], ["Te", 0.0099, 0.172, 0.1358], ["Mo", 0.5098, 0.8395, 0.0674], ["Te", 0.1755, 0.5054, 0.9997], ["Te", 0.1768, 0.5075, 0.1349], ["Mo", 0.5095, 0.3394, 0.0688], ["Te", 0.1771, 0.0063, 0.9986], ["Te", 0.1764, 0.0067, 0.134], ["Mo", 0.6769, 0.6735, 0.0679], ["Te", 0.3444, 0.3395, 0.9996], ["Te", 0.3411, 0.3391, 0.1358], ["Mo", 0.8433, 0.0066, 0.0672], ["Te", 0.5105, 0.6728, 0.9994], ["Te", 0.5097, 0.673, 0.1355], ["Mo", 0.6759, 0.1729, 0.0686], ["Te", 0.3433, 0.8396, 0.9989], ["Te", 0.3433, 0.8398, 0.1352], ["Mo", 0.8443, 0.5066, 0.0689], ["Te", 0.5106, 0.1745, 0.0003], ["Te", 0.5086, 0.1721, 0.1363], ["Mo", 0.0098, 0.8392, 0.0668], ["Te", 0.6769, 0.5052, 0.001], ["Te", 0.6771, 0.5073, 0.1365], ["Mo", 0.0098, 0.3389, 0.0682], ["Te", 0.6755, 0.0073, 0.9994], ["Te", 0.6767, 0.0052, 0.1356], ["O", 0.4584, 0.9967, 0.4128], ["O", 0.8438, 0.1916, 0.553], ["O", 0.6056, 0.7528, 0.8139], ["B", 0.8673, 0.9235, 0.273], ["O", 0.7452, 0.3867, 0.8942], ["O", 0.7873, 0.2766, 0.413], ["O", 0.003, 0.8506, 0.5519], ["O", 0.2051, 0.9756, 0.5992], ["O", 0.8447, 0.8179, 0.2592], ["O", 0.6433, 0.9318, 0.5402], ["B", 0.46, 0.0959, 0.386], ["O", 0.8939, 0.6028, 0.8834], ["B", 0.2755, 0.7926, 0.6685], ["O", 0.7128, 0.0577, 0.8351], ["O", 0.9689, 0.4645, 0.8839], ["O", 0.6377, 0.7417, 0.5278], ["O", 0.839, 0.4726, 0.6098], ["B", 0.68, 0.2728, 0.8675], ["B", 0.6096, 0.8141, 0.5675], ["Hf", 0.3083, 0.1405, 0.4564], ["O", 0.9706, 0.4867, 0.4711], ["O", 0.6634, 0.7681, 0.6982], ["O", 0.1465, 0.5445, 0.7629], ["O", 0.2053, 0.2325, 0.4333], ["O", 0.946, 0.1305, 0.6164], ["Hf", 0.2866, 0.8383, 0.4459], ["O", 0.0636, 0.905, 0.7111], ["O", 0.6962, 0.2567, 0.6048], ["B", 0.9724, 0.2077, 0.7474], ["O", 0.7251, 0.7528, 0.427], ["B", 0.1, 0.9159, 0.5772], ["O", 0.321, 0.2108, 0.5259], ["Hf", 0.8544, 0.5353, 0.7025], ["O", 0.7182, 0.7021, 0.3446], ["Hf", 0.7237, 0.8855, 0.4761], ["O", 0.885, 0.2479, 0.8679], ["O", 0.4833, 0.9956, 0.6184], ["O", 0.6873, 0.5669, 0.8669], ["B", 0.9709, 0.5264, 0.3188], ["B", 0.1237, 0.932, 0.302], ["O", 0.8752, 0.9095, 0.769], ["B", 0.0209, 0.9571, 0.678], ["B", 0.2518, 0.921, 0.8174], ["O", 0.743, 0.3551, 0.7179], ["O", 0.1168, 0.5954, 0.5362], ["O", 0.5216, 0.3964, 0.545], ["B", 0.2596, 0.3273, 0.3973], ["Hf", 0.7264, 0.6941, 0.6395], ["O", 0.8696, 0.7635, 0.8469], ["O", 0.3413, 0.3753, 0.5795], ["O", 0.1094, 0.9893, 0.3439], ["O", 0.2292, 0.5058, 0.6234], ["O", 0.014, 0.2668, 0.4741], ["O", 0.821, 0.932, 0.8686], ["O", 0.5387, 0.5733, 0.6177], ["O", 0.4604, 0.586, 0.7085], ["O", 0.063, 0.3313, 0.747], ["O", 0.2212, 0.6825, 0.6994], ["B", 0.6322, 0.2781, 0.7404], ["B", 0.7623, 0.3643, 0.5813], ["O", 0.3837, 0.6393, 0.8031], ["B", 0.0456, 0.167, 0.6576], ["O", 0.588, 0.1656, 0.8882], ["Hf", 0.7904, 0.9703, 0.667], ["B", 0.5346, 0.7152, 0.7012], ["O", 0.0068, 0.5162, 0.6928], ["O", 0.246, 0.8067, 0.8068], ["O", 0.9152, 0.6506, 0.7589], ["O", 0.0076, 0.3091, 0.3131], ["Hf", 0.6451, 0.0886, 0.5724], ["O", 0.4792, 0.7345, 0.5806], ["O", 0.9104, 0.9456, 0.4827], ["O", 0.5857, 0.4258, 0.3392], ["O", 0.5882, 0.8743, 0.4255], ["B", 0.1283, 0.3845, 0.6223], ["B", 0.0582, 0.266, 0.3476], ["O", 0.702, 0.9876, 0.7281], ["B", 0.0711, 0.4142, 0.2831], ["B", 0.8495, 0.0358, 0.3429], ["O", 0.1566, 0.0014, 0.2586], ["O", 0.0355, 0.5026, 0.2809], ["O", 0.7626, 0.3792, 0.529], ["O", 0.3931, 0.35, 0.6949], ["B", 0.0668, 0.9333, 0.3897], ["Hf", 0.9997, 0.1159, 0.4441], ["Hf", 0.6631, 0.0736, 0.4072], ["O", 0.0398, 0.6262, 0.3498], ["Hf", 0.4877, 0.5648, 0.5397], ["O", 0.846, 0.4495, 0.3256], ["O", 0.0899, 0.0824, 0.6626], ["O", 0.7501, 0.0579, 0.3485], ["O", 0.0819, 0.4009, 0.8323], ["O", 0.4792, 0.787, 0.6999], ["Hf", 0.9838, 0.8312, 0.7789], ["O", 0.3321, 0.5534, 0.5184], ["Hf", 0.7333, 0.922, 0.793], ["B", 0.1157, 0.574, 0.7155], ["B", 0.097, 0.4245, 0.7819], ["B", 0.4786, 0.755, 0.4132], ["B", 0.1153, 0.7532, 0.3452], ["B", 0.0558, 0.5964, 0.4937], ["Hf", 0.3658, 0.4544, 0.648], ["O", 0.1792, 0.3395, 0.3635], ["O", 0.3853, 0.3993, 0.3938], ["O", 0.5014, 0.9207, 0.7796], ["O", 0.5771, 0.1691, 0.3625], ["O", 0.8964, 0.1503, 0.7889], ["B", 0.8308, 0.5789, 0.6039], ["O", 0.898, 0.8853, 0.658], ["O", 0.8868, 0.6646, 0.6426], ["O", 0.2636, 0.7836, 0.6179], ["B", 0.5551, 0.1667, 0.4952], ["O", 0.56, 0.3249, 0.7606], ["O", 0.1423, 0.9229, 0.8172], ["B", 0.8666, 0.4815, 0.8867], ["O", 0.3395, 0.8178, 0.5222], ["Hf", 0.5444, 0.9885, 0.694], ["O", 0.5169, 0.2297, 0.4657], ["O", 0.3657, 0.7404, 0.4255], ["O", 0.5538, 0.5352, 0.4728], ["B", 0.4945, 0.6459, 0.8094], ["O", 0.1691, 0.4255, 0.2548], ["B", 0.9789, 0.3704, 0.8616], ["B", 0.767, 0.8002, 0.3798], ["O", 0.1436, 0.2998, 0.6522], ["O", 0.6573, 0.147, 0.4881], ["O", 0.4964, 0.1088, 0.5403], ["O", 0.8319, 0.6453, 0.4884], ["O", 0.9783, 0.1455, 0.3678], ["O", 0.2012, 0.8218, 0.381], ["O", 0.3671, 0.0244, 0.8267], ["O", 0.347, 0.8919, 0.6996], ["Hf", 0.5471, 0.084, 0.8166], ["O", 0.4928, 0.6628, 0.392], ["O", 0.8378, 0.9268, 0.3713], ["O", 0.5042, 0.5323, 0.8091], ["O", 0.2818, 0.9798, 0.4901], ["O", 0.7019, 0.2689, 0.8171], ["O", 0.3661, 0.1208, 0.3868], ["O", 0.691, 0.4692, 0.4223], ["Hf", 0.7039, 0.3605, 0.3711], ["Hf", 0.3441, 0.7582, 0.7657], ["B", 0.8313, 0.1589, 0.831], ["O", 0.0257, 0.3457, 0.5926], ["O", 0.7454, 0.5908, 0.5761], ["O", 0.955, 0.1409, 0.7038], ["O", 0.0899, 0.7189, 0.4736], ["Hf", 0.6819, 0.4798, 0.4979], ["O", 0.106, 0.8127, 0.302], ["O", 0.8049, 0.0711, 0.4503], ["O", 0.6843, 0.5534, 0.6965], ["B", 0.818, 0.6476, 0.8652], ["O", 0.7024, 0.839, 0.608], ["Hf", 0.9714, 0.802, 0.4734], ["Hf", 0.5309, 0.459, 0.7386], ["O", 0.5756, 0.144, 0.7374], ["O", 0.112, 0.0045, 0.4345], ["Hf", 0.5613, 0.5469, 0.3968], ["Hf", 0.8729, 0.3009, 0.4812], ["Hf", 0.3433, 0.9492, 0.5669], ["O", 0.8826, 0.0293, 0.2892], ["B", 0.9368, 0.22, 0.5871], ["B", 0.3936, 0.3181, 0.5505], ["O", 0.9745, 0.8126, 0.3972], ["O", 0.6934, 0.0473, 0.6408], ["Hf", 0.2881, 0.6545, 0.5626], ["H", 0.1644, 0.9542, 0.2311], ["H", 0.5151, 0.3768, 0.3173], ["H", 0.212, 0.5059, 0.2381], ["H", 0.7539, 0.7208, 0.3102], ["H", 0.5774, 0.5495, 0.8323], ["H", 0.6696, 0.487, 0.8817], ["H", 0.7672, 0.9155, 0.8975], ["H", 0.8409, 0.8601, 0.8652]]}, "structure_after_r2scan": {"lattice_angstrom": [[12.271, 0.0, 0.0], [-6.135, 10.627, 0.0], [0.0, 0.0, 26.406]], "sites_fractional": [["Mo", 0.2528, 0.7456, 0.0684], ["Te", 0.919, 0.4092, 0.0014], ["Te", 0.92, 0.4086, 0.1376], ["Mo", 0.4225, 0.0768, 0.0685], ["Te", 0.0858, 0.742, 0.9999], ["Te", 0.0872, 0.7437, 0.1376], ["Mo", 0.2525, 0.2445, 0.0681], ["Te", 0.919, 0.9077, 0.0002], ["Te", 0.9202, 0.9106, 0.1367], ["Mo", 0.4227, 0.5767, 0.0685], ["Te", 0.0864, 0.243, 0.9994], ["Te", 0.0855, 0.2407, 0.1367], ["Mo", 0.584, 0.9065, 0.0683], ["Te", 0.253, 0.5762, 0.0013], ["Te", 0.2536, 0.5771, 0.135], ["Mo", 0.5841, 0.4073, 0.0699], ["Te", 0.2536, 0.0759, 0.0007], ["Te", 0.2537, 0.0768, 0.1353], ["Mo", 0.7523, 0.7444, 0.0692], ["Te", 0.421, 0.4097, 0.0003], ["Te", 0.4179, 0.409, 0.1373], ["Mo", 0.9215, 0.0762, 0.0678], ["Te", 0.587, 0.7425, 0.9998], ["Te", 0.5861, 0.7429, 0.1375], ["Mo", 0.752, 0.2441, 0.0692], ["Te", 0.4197, 0.91, 0.9997], ["Te", 0.42, 0.9098, 0.1369], ["Mo", 0.9223, 0.5768, 0.0696], ["Te", 0.5867, 0.2446, 0.0008], ["Te", 0.5859, 0.242, 0.138], ["Mo", 0.0849, 0.9071, 0.0683], ["Te", 0.7526, 0.5753, 0.0029], ["Te", 0.7532, 0.5767, 0.1372], ["Mo", 0.0844, 0.4064, 0.0687], ["Te", 0.7519, 0.0762, 0.001], ["Te", 0.7529, 0.0749, 0.1358], ["O", 0.4424, 0.9782, 0.4127], ["O", 0.8278, 0.1751, 0.5527], ["O", 0.5944, 0.7468, 0.8179], ["B", 0.8343, 0.8948, 0.274], ["O", 0.7422, 0.391, 0.8819], ["O", 0.7692, 0.2605, 0.4135], ["O", 0.9769, 0.8194, 0.5478], ["O", 0.178, 0.9523, 0.5949], ["O", 0.7979, 0.7844, 0.2622], ["O", 0.6285, 0.9176, 0.5419], ["B", 0.4448, 0.0777, 0.3863], ["O", 0.8895, 0.6081, 0.8808], ["B", 0.2619, 0.7843, 0.6697], ["O", 0.6982, 0.0548, 0.8353], ["O", 0.9658, 0.4714, 0.8709], ["O", 0.6177, 0.7251, 0.5278], ["O", 0.8232, 0.4577, 0.6097], ["B", 0.6696, 0.2773, 0.8578], ["B", 0.5921, 0.798, 0.569], ["Hf", 0.2864, 0.1201, 0.456], ["O", 0.9537, 0.4682, 0.4737], ["O", 0.6431, 0.7523, 0.6969], ["O", 0.1378, 0.5302, 0.7612], ["O", 0.184, 0.2117, 0.4312], ["O", 0.9285, 0.1152, 0.6164], ["Hf", 0.2678, 0.8187, 0.447], ["O", 0.0466, 0.8867, 0.7081], ["O", 0.6869, 0.2397, 0.6093], ["B", 0.9566, 0.1941, 0.7464], ["O", 0.7402, 0.7455, 0.4354], ["B", 0.0737, 0.8879, 0.5727], ["O", 0.2985, 0.192, 0.5249], ["Hf", 0.8403, 0.5229, 0.7014], ["O", 0.7057, 0.6863, 0.3518], ["Hf", 0.7116, 0.8764, 0.4799], ["O", 0.8703, 0.25, 0.8639], ["O", 0.4671, 0.9866, 0.6194], ["O", 0.6798, 0.5708, 0.8688], ["B", 0.9556, 0.5087, 0.3194], ["B", 0.0939, 0.9036, 0.3005], ["O", 0.8522, 0.8977, 0.7631], ["B", 0.0036, 0.9405, 0.6758], ["B", 0.2305, 0.9046, 0.8142], ["O", 0.7357, 0.3497, 0.7222], ["O", 0.1057, 0.5857, 0.5355], ["O", 0.4989, 0.375, 0.5458], ["B", 0.2405, 0.307, 0.3955], ["Hf", 0.7076, 0.6758, 0.6388], ["O", 0.8576, 0.7651, 0.845], ["O", 0.3194, 0.3559, 0.5799], ["O", 0.0958, 0.9691, 0.3432], ["O", 0.2121, 0.4909, 0.6245], ["O", 0.0008, 0.2531, 0.4734], ["O", 0.829, 0.947, 0.8657], ["O", 0.5194, 0.5554, 0.6173], ["O", 0.4404, 0.5712, 0.7077], ["O", 0.0498, 0.317, 0.7452], ["O", 0.2066, 0.6738, 0.7], ["B", 0.639, 0.2763, 0.7553], ["B", 0.748, 0.3452, 0.5836], ["O", 0.3731, 0.6276, 0.8046], ["B", 0.0275, 0.151, 0.6573], ["O", 0.5749, 0.1758, 0.8793], ["Hf", 0.7714, 0.9508, 0.6694], ["B", 0.5148, 0.7006, 0.7011], ["O", 0.9941, 0.5053, 0.6928], ["O", 0.226, 0.7904, 0.8053], ["O", 0.8963, 0.6394, 0.7576], ["O", 0.9908, 0.2913, 0.3114], ["Hf", 0.6287, 0.0737, 0.5736], ["O", 0.4628, 0.7226, 0.5833], ["O", 0.8984, 0.939, 0.4871], ["O", 0.5664, 0.4044, 0.3378], ["O", 0.5772, 0.8582, 0.4281], ["B", 0.1116, 0.3693, 0.6226], ["B", 0.0417, 0.2483, 0.3455], ["O", 0.6836, 0.975, 0.7294], ["B", 0.0514, 0.3953, 0.2801], ["B", 0.8352, 0.018, 0.3444], ["O", 0.0987, 0.9587, 0.2551], ["O", 0.0195, 0.4863, 0.2813], ["O", 0.7425, 0.3525, 0.531], ["O", 0.3795, 0.3349, 0.6952], ["B", 0.0532, 0.9129, 0.3892], ["Hf", 0.9824, 0.1002, 0.4442], ["Hf", 0.6465, 0.057, 0.4077], ["O", 0.0249, 0.6062, 0.3516], ["Hf", 0.4727, 0.5465, 0.5397], ["O", 0.8298, 0.4334, 0.3257], ["O", 0.0722, 0.0665, 0.6619], ["O", 0.7339, 0.0383, 0.3501], ["O", 0.0756, 0.3857, 0.8307], ["O", 0.4613, 0.7745, 0.702], ["Hf", 0.9627, 0.8197, 0.7756], ["O", 0.3185, 0.5401, 0.5202], ["Hf", 0.7183, 0.9152, 0.7949], ["B", 0.1035, 0.5624, 0.7151], ["B", 0.0885, 0.4103, 0.7803], ["B", 0.4673, 0.7388, 0.4173], ["B", 0.0993, 0.7332, 0.3461], ["B", 0.0392, 0.5824, 0.4937], ["Hf", 0.3484, 0.4368, 0.6488], ["O", 0.1639, 0.3207, 0.3606], ["O", 0.367, 0.3782, 0.394], ["O", 0.4856, 0.9024, 0.7839], ["O", 0.5609, 0.1503, 0.362], ["O", 0.8795, 0.1401, 0.7879], ["B", 0.8108, 0.5615, 0.6023], ["O", 0.8804, 0.8688, 0.6564], ["O", 0.8686, 0.6507, 0.6398], ["O", 0.2496, 0.7742, 0.619], ["B", 0.5412, 0.1529, 0.4962], ["O", 0.5539, 0.3214, 0.7668], ["O", 0.1221, 0.9086, 0.813], ["B", 0.864, 0.4873, 0.878], ["O", 0.3269, 0.8056, 0.5238], ["Hf", 0.5299, 0.9802, 0.6948], ["O", 0.5109, 0.2245, 0.4676], ["O", 0.3538, 0.7252, 0.4277], ["O", 0.54, 0.516, 0.4732], ["B", 0.4858, 0.6382, 0.811], ["O", 0.1409, 0.4014, 0.2481], ["B", 0.971, 0.3686, 0.8563], ["B", 0.7644, 0.7864, 0.3858], ["O", 0.1262, 0.2841, 0.6523], ["O", 0.6377, 0.1254, 0.4882], ["O", 0.4815, 0.0974, 0.5413], ["O", 0.8154, 0.6051, 0.4892], ["O", 0.9623, 0.1295, 0.3671], ["O", 0.1881, 0.8042, 0.3808], ["O", 0.3459, 0.0089, 0.8233], ["O", 0.3339, 0.883, 0.7008], ["Hf", 0.5245, 0.0681, 0.8143], ["O", 0.4863, 0.6472, 0.3982], ["O", 0.826, 0.9134, 0.3766], ["O", 0.5005, 0.5283, 0.8082], ["O", 0.2699, 0.9651, 0.4895], ["O", 0.6913, 0.2623, 0.8064], ["O", 0.3533, 0.1064, 0.3885], ["O", 0.6711, 0.4502, 0.4205], ["Hf", 0.6869, 0.342, 0.3702], ["Hf", 0.329, 0.7426, 0.767], ["B", 0.8166, 0.1547, 0.8296], ["O", 0.0099, 0.3306, 0.592], ["O", 0.7204, 0.5675, 0.5754], ["O", 0.9382, 0.125, 0.7036], ["O", 0.0702, 0.7015, 0.472], ["Hf", 0.6563, 0.4452, 0.4971], ["O", 0.0854, 0.7884, 0.3025], ["O", 0.7901, 0.0598, 0.4513], ["O", 0.668, 0.5389, 0.6961], ["B", 0.8102, 0.6509, 0.8649], ["O", 0.687, 0.8216, 0.6077], ["Hf", 0.9288, 0.7712, 0.4702], ["Hf", 0.517, 0.4437, 0.7393], ["O", 0.5616, 0.132, 0.7397], ["O", 0.0947, 0.9817, 0.4344], ["Hf", 0.5431, 0.5219, 0.3973], ["Hf", 0.8572, 0.2828, 0.4816], ["Hf", 0.327, 0.9363, 0.5671], ["O", 0.8632, 0.0042, 0.2912], ["B", 0.921, 0.2044, 0.587], ["B", 0.3707, 0.2984, 0.5507], ["O", 0.9592, 0.7915, 0.3947], ["O", 0.6735, 0.0242, 0.6409], ["Hf", 0.2737, 0.6407, 0.5643], ["H", 0.0974, 0.9064, 0.2277], ["H", 0.4957, 0.3558, 0.3158], ["H", 0.1808, 0.4787, 0.2289], ["H", 0.7298, 0.7051, 0.3154], ["H", 0.5734, 0.5459, 0.8319], ["H", 0.6621, 0.4922, 0.8846], ["H", 0.8027, 0.9566, 0.8991], ["H", 0.8448, 0.8728, 0.8655]]}, "definitions": "The barrier for holes is the channel's valence edge less the insulator's, and that for electrons is the insulator's conduction edge less the channel's. By our own rule, the glass's valence edge passes over one filled level for every 20 anions, which in oxides usually puts it 0.2 to 0.7 eV under the highest, and with nitrogen can put it further. Its conduction edge passes over up to as many empty levels that are spread over fewer than ten atoms.", "run_times": ["r²SCAN and HSE06 on the channel in our DFT code, 2 runs (3 to 12 atoms): 17 to 235 s each on 16 vCPUs (AMD EPYC, Intel Xeon).", "melt, quench and vibrations of the glass with PET-MAD, 6 runs (116 atoms): 936 to 1,379 s each on 4 vCPUs (Intel Xeon).", "r²SCAN relaxation of the glass in our DFT code, 6 runs (116 atoms): 225 to 926 s each on 16 vCPUs (AMD EPYC).", "levels of the glass in our DFT code, once with HSE06 and twice with dielectric-dependent PBE0, 6 runs (116 atoms): 407 to 708 s each on 16 vCPUs (AMD EPYC, Intel Xeon).", "melt and quench of the film with PET-MAD, 16 runs (174 atoms): 967 to 1,529 s each on 4 vCPUs (Intel Xeon).", "relaxation of the sheet on the film with PET-MAD and D3, 16 runs (210 atoms): 500 to 803 s each on 4 vCPUs (AMD EPYC).", "r²SCAN+rVV10 relaxation of the stack in our DFT code, 16 runs (210 atoms): 131 to 244 s each on 16 vCPUs (AMD EPYC)."]}